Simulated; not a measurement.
{"material": "amorphous N₃₁H₂₆Si₂₃C₂₀ at 2.621 g/cm³", "family": "covalent amorphous films", "design": {"base": "C", "second": "H", "second_percent": 26, "third": "N", "third_percent": 31, "fourth": "Si", "fourth_percent": 23, "packing": 94}, "nominal_atomic_percent": {"C": 20.0, "H": 26.0, "N": 31.0, "Si": 23.0}, "method": "Learned potentials (NEPs) cooled 6 melts of about 122 atoms (starting temperature 4000 K) at 8.8 to 35 K/ps, at the design's density. Of several coolings of each, the amorphous one of lowest energy was annealed by the learned potential PET-MAD. The amorphous ones were 6 from NEP89. r²SCAN+rVV10 then relaxed each glass's atoms at 0 K. Springs hindered gas molecules from forming while it was hot, and where there is Si they also hinder any O from bonding to C or H. The density is an input. So fast a quench leaves far more dangling bonds than a real film has, and the composition may really crystallise or unmix. VASP then calculated the cells in r²SCAN+rVV10 at one k-point, without spin. A cell counts as relaxed if no force is over 0.15 eV/Å. A learned potential proposes how the ions follow a strain or a field, and directions in which it slides are pinned. That can leave one cell's modulus a fifth too high. The moduli are Voigt's averages, an upper bound. Neighbours are counted within 0.4 Å of the sum of their covalent radii but not across four-membered rings, and their means are over the atoms other than hydrogen. The mean bond length averages each kind of bond's median, and leaves out bonds to hydrogen. The formation energy is from the elements' crystals and molecules, whose runs had their own cutoff and k-meshes, with no correction. The electrons' responses are plain r²SCAN's. The spectrum is of independent electrons on a finer mesh, with the empty bands raised by HSE06's shift. The index is at 633 nm, from ε∞ in a finite field, with that spectrum's dispersion. A defect's absorption can pull a cell's index below √ε∞.", "check_against_measurements": {"summary": "Against measurements on deposited films, at their measured densities, this method's mean error, and its root-mean-square error in a change, were: Young's modulus 15% high and 31% (9 cases, and 4 with no value); index 31% high and 76% (10 cases, and 7 with no value); dielectric constant κ 4% low and 23% (13 cases, and 1 with no value). Over amorphous materials of all sorts, they were 1% high and 2% for 50 bond lengths, and 1% high and 13% for 53 coordination numbers. The index did no better than predicting no change. No formation energy or thermal conductivity was compared.", "properties": {"Young's modulus": {"bar": "missed, with an error in a change of 31%, against a bar of 22% and 143% for predicting no change", "least_change_taken_as_resolved": "37%"}, "dielectric constant κ": {"bar": "missed, with an error in a change of 23%, against a bar of 15% and 40% for predicting no change", "least_change_taken_as_resolved": "27%"}, "mean bond length": {"bar": "missed, with an error in a change of 2.7% among films, against a bar of 2% and 22% for predicting no change", "least_change_taken_as_resolved": "4%"}, "mean coordination number": {"bar": "missed, with an error in a change of 13% (15% among films), against a bar of 10% and 69% for predicting no change", "least_change_taken_as_resolved": "17%"}}, "failed": {"refractive index": "an error in a change of 76%, against a bar of 3.5% and 18% for predicting no change"}}, "caution": "Some of these results are doubtful; see the notes after them.", "density_g_per_cm3": {"mean": 2.621, "standard_error": 0.0, "cells": 6}, "youngs_modulus_gpa": {"mean": 204.266, "standard_error": 5.115, "cells": 6}, "refractive_index": {"mean": 2.084, "standard_error": 0.076, "cells": 3}, "static_dielectric_constant": {"mean": 7.331, "standard_error": 0.337, "cells": 3}, "mean_coordination": {"mean": 3.456, "standard_error": 0.012, "cells": 6}, "mean_bond_length_angstrom": {"mean": 1.699, "standard_error": 0.003, "cells": 6}, "formation_energy_ev_per_atom": {"mean": -0.49, "standard_error": 0.01, "cells": 6}, "pressure_gpa": {"mean": 3.706, "standard_error": 0.675, "cells": 6}, "reuss_lower_bound_on_youngs_modulus_gpa": 196.825, "neighbours": {"C": {"C": {"number": 1.644, "median_distance_angstrom": 1.485}, "H": {"number": 1.021, "median_distance_angstrom": 1.09}, "N": {"number": 0.288, "median_distance_angstrom": 1.434}, "Si": {"number": 0.555, "median_distance_angstrom": 1.864}}, "H": {"C": {"number": 0.784, "median_distance_angstrom": 1.09}, "N": {"number": 0.211, "median_distance_angstrom": 1.018}}, "N": {"C": {"number": 0.186, "median_distance_angstrom": 1.434}, "H": {"number": 0.177, "median_distance_angstrom": 1.018}, "Si": {"number": 2.633, "median_distance_angstrom": 1.739}}, "Si": {"C": {"number": 0.482, "median_distance_angstrom": 1.864}, "N": {"number": 3.542, "median_distance_angstrom": 1.739}}}, "notes_on_the_results": {"remarks": ["Cell 4 gave no response to a field. Its gap in r²SCAN is under 0.25 eV, which is too narrow for a finite field.", "The cells together hold free molecules, which a real film might lose: 1 CH4.", "HSE06's highest filled and lowest empty levels at Γ, which may be a defect's, lie 1.36, 1.61, 3.10, 0.27 eV apart in the cells. It puts the six levels on each side of the gap 0.84 eV further apart, on average, than r²SCAN does.", "The cells' own indices are 1.969, 2.225, 2.054.", "These cells' mean spectrum absorbs at the index's wavelength (α is about 20,000 cm⁻¹), so that figure is the real part."]}, "run_times": ["melt and quenches on learned NEPs in LAMMPS, and an anneal on PET-MAD-S 1.6, 6 runs (120 to 123 atoms): 3,687 to 3,869 s each on 4 vCPUs (Intel Xeon).", "r²SCAN+rVV10 relaxation in VASP, 6 runs (120 to 123 atoms): 430 to 2,355 s each on 16 vCPUs (AMD EPYC).", "r²SCAN response to a field in VASP, 3 runs (120 to 123 atoms): 1,061 to 2,220 s each on 16 vCPUs (AMD EPYC).", "r²SCAN+rVV10 force constants in VASP, 3 runs (120 to 123 atoms): 495 to 934 s each on 16 vCPUs (AMD EPYC, Intel Xeon).", "r²SCAN+rVV10 elastic constants in VASP, 6 runs (120 to 123 atoms): 434 to 1,761 s each on 16 vCPUs (AMD EPYC, Intel Xeon).", "HSE06 levels in VASP, 4 runs (120 to 123 atoms): 97 to 951 s each on 16 vCPUs (AMD EPYC).", "r²SCAN optical spectrum in VASP, 4 runs (120 to 123 atoms): 166 to 565 s each on 16 vCPUs (AMD EPYC, Intel Xeon).", "r²SCAN response to a field in VASP, with no result: 125 s on 16 vCPUs (AMD EPYC)."]}